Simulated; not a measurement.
{"formula": "FrCuMnF6", "space_group": "P-1", "property": "Bader charges", "method": {"name": "r²SCAN+U (U = 1.7 eV on Mn), with Bader's analysis of the density", "program": "our DFT code", "known_error": "In our tests on over 100 crystals, our DFT code's and VASP's mean charges of an element differed by 0.01 e in the median, and by about 0.3 e at most, in perchlorates, where our DFT code's match a calculation with all the electrons."}, "notes": ["A Bader charge is not an oxidation state: in a salt it's usually smaller, and in an alloy it also counts how the atoms share the space.", "Our own script averages the atoms' charges, and gives any maximum of the density on a bond between two like atoms of a non-metal or metalloid to those atoms.", "The values leave out spin–orbit coupling.", "The remaining notes are on the crystal's structure and ground state.", "Nearly all the compounds of Fr from which the hull is built are copies of like elements' compounds, so a missing competing phase is likelier than usual.", "r²SCAN+U can choose the wrong magnetic order, or give one to a crystal that really has none.", "With a U, an order of the d orbitals can distort a crystal far more than it really does."], "caution": "The crystal's structure or ground state is in some doubt; see the notes after the results.", "structure": {"cell": {"a": 7.152, "b": 7.255, "c": 7.457, "alpha": 62.13, "beta": 62.31, "gamma": 61.79}, "sites": [["Fr", "2i", 0.3804, 0.3733, 0.3616], ["Cu", "1a", 0, 0, 0], ["Cu", "1d", 0.5, 0, 0], ["Mn", "1b", 0, 0, 0.5], ["Mn", "1c", 0, 0.5, 0], ["F", "2i", 0.0441, 0.0935, 0.6668], ["F", "2i", 0.067, 0.6627, 0.7095], ["F", "2i", 0.0792, 0.6768, 0.0533], ["F", "2i", 0.3013, 0.9315, 0.3527], ["F", "2i", 0.3041, 0.9508, 0.9252], ["F", "2i", 0.3343, 0.3025, 0.9449]], "relaxed_in": "r²SCAN+U (U = 1.7 eV on Mn)", "starting_structure": "a guess, made by putting other elements into another crystal's structure, with its cell estimated from like compounds, by learned potentials and a fit to DFT's volumes"}, "values": {"mean_charges_e": {"Fr": 0.96, "Cu": 1.44, "Mn": 2.04, "F": -0.74}, "mean_basin_volumes_Å3": {"Fr": 40.9, "Cu": 8.8, "Mn": 7.6, "F": 14.3}}, "ground_state": {"method": "r²SCAN+U", "program": "our DFT code", "energy_above_hull_meV_per_atom": 0, "magnetic_order": "ferrimagnetic", "kind_of_order_is_decided_in_this_method": false}, "notes_on_the_results": {"notes": ["The remaining notes are on the crystal's structure and ground state.", "The crystal's relaxation began in space group Imma with 18 atoms in the primitive cell, and didn't keep that symmetry.", "The magnetic order is undecided, since an order that lay near or below parallel spins in rougher runs has no final run on this structure.", "The crystal has moments on Cu, which has no U, and in our tests on such compounds the gap in r²SCAN+U was typically a third of HSE06's."]}, "run_times": {"this_property": ["Our DFT code, r²SCAN+U single point with Bader charges (18 atoms, 150 k-points, spin-polarised): 76 s on 16 vCPUs (Intel Xeon)."]}}